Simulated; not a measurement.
{"formula": "BiTeI", "space_group": "P3m1", "property": "the gap and the moments in HISS, a hybrid with two range separations", "method": {"name": "a middle-range hybrid, starting from the crystal as relaxed in r²SCAN+rVV10", "program": "dft", "run_in": "HISS", "in_general": "HISS has exact exchange only at middle range (Lucero et al., 2012). Spin–orbit coupling and zero-point motion are left out. Allowing for those, in our tests it usually beat HSE06 in main-group semiconductors above 1.5 eV (tetrahedral ones mostly within 0.3), copper and silver halides, and wide-gap ionic crystals, though there it stays too narrow. Narrower gaps were too wide, and transition-metal oxides' by up to 3 eV. The DFT code gives the levels and the moments, and our own scripts find the band edges among them.", "caveats": ["Spin–orbit coupling, which is left out, may narrow this gap. In our tests on 266 insulators with bismuth, pooled over methods from PBE and r²SCAN to hybrids and G₀W₀, it took 0.45 eV off the gap in the median, and up to 1.7.", "The authors of HISS fitted its three parameters partly to the band gaps of a small set of solids, and this crystal may have been among them.", "It is sometimes given in P3, a subgroup of this structure's P3m1."]}, "notes": ["The DFT code calculated the crystal as relaxed in r²SCAN+rVV10, with no atom moved, in HISS, which has exact exchange only at middle range, on PBE: at most 36%, where two electrons are 0.8 Å apart, and none where they meet or are far apart."], "structure": {"cell": {"a": 4.357, "c": 7.012}, "sites": [["Bi", "1a", 0, 0, 0], ["Te", "1b", "1/3", "2/3", 0.2426], ["I", "1c", "2/3", "1/3", 0.7005]], "relaxed_in": "r²SCAN+rVV10", "starting_structure": "a calculated one from the Materials Project"}, "values": {"band_gap_by_HISS_in_eV": 1.86, "excess_of_the_least_direct_gap_over_the_band_gap_by_HISS_in_eV": 0.02}, "notes_on_the_results": {"notes": ["Band gap (HISS): 1.86 eV, indirect, from a point near k = (0.04, 0.02, 0.49) to A. At their nearest, the two edges' k-points lie 0.09 Å⁻¹ apart. The least direct gap is 1.88 eV, at A. Spin–orbit coupling, which is left out, may narrow this gap. In our tests on 266 insulators with bismuth, pooled over methods from PBE and r²SCAN to hybrids and G₀W₀, it took 0.45 eV off the gap in the median, and up to 1.7. r²SCAN+rVV10's own gap is 1.47 eV, and its least direct gap is 1.50 eV. Here k is in the reciprocal axes of the conventional cell."]}, "run_times": {"this_calculation": ["HISS single point with band energies (3 atoms, 144 k-points, bands at 1 k-point): 27 s on 16 vCPUs (Intel Xeon)."]}}